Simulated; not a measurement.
{"formula": "MgAs2", "space_group": "I4_122", "property": "point defect", "of": {"defect": "C on As's site"}, "method": {"name": "r²SCAN supercell at one k-point, searched from several starting structures in PBEsol, corrected for its size, and set against HSE06's band edges", "program": "VASP 6.6.1, with our DFT code for the band edges and the permittivity, and pydefect 0.10.1 for the correction", "known_error": "Twenty-four acceptors' levels were 0.26 eV from measured ones on average, and mostly too deep; formation energies were 0.5 eV off for Schottky and Frenkel pairs, nearly all in halides, and a like calculation of neutral oxygen vacancies was 0.8 eV off."}, "notes": ["Charges from +1 to −1 were calculated, in a supercell of 48 atoms whose images lie 11.2 Å apart. There, at one mean-value k-point, away from Γ, VASP relaxed nine defect structures with PBEsol, and then, with r²SCAN, the best at each charge that the defect held. A relaxation stops, often at its first step in the second functional, once it is predicted to gain under 4 meV more in the first or 8 meV in the second, and that gain is counted. One that runs out of steps may have up to 50 meV left. The size correction (after Kumagai and Oba) uses a static permittivity of 12.4 to 14.0 by axis.", "Only the nearest neighbours are listed, so longer bonds may be left out.", "The remaining notes are on the crystal's structure and ground state.", "The gap in r²SCAN is typically 20 to 30% too narrow, by our tests."], "caution": "Some of these results are doubtful; see the notes after them.", "structure": {"cell": {"a": 7.945, "c": 4.602}, "sites": [["Mg", "4a", 0, 0, 0], ["As", "8f", 0.4432, 0.25, 0.125]], "relaxed_in": "r²SCAN", "starting_structure": "a calculated one from the Alexandria database"}, "values": {"host_band_gap_eV": 1.49, "stable_charges": [1, 0, -1], "transition_levels": [{"charges": "+1/0", "above_valence_band_eV": 0.3, "below_conduction_band_eV": 1.18}, {"charges": "0/-1", "above_valence_band_eV": 0.55, "below_conduction_band_eV": 0.94}], "formation_energy_with_fermi_level_at_valence_band_top_eV": {"+1": 3.23, "0": 3.53, "-1": 4.08}, "formation_energy_with_fermi_level_in_mid_gap_eV": 3.33, "growth_for_these_energies": {"favours_the_defect": "most", "chemical_potentials_from_elements_at_0_K_eV": {"C": 0.0, "As": -0.06}, "in_equilibrium_with": ["the phases into which the crystal would decompose, in its place", "elemental C", "solid Mg₃As₂ from the Materials Project", "solid MgAs₄ from the Materials Project"]}, "unpaired_electrons": {"+1": 0, "0": 1, "-1": 0}, "capture_of_a_carrier": {"charge_before": 0, "captures": "electron", "zero_phonon_line_eV": 0.94, "relaxation_energy_eV": 0.32, "mean_phonon_energy_meV": 42, "huang_rhys_factor": 7.6, "classical_barrier_to_nonradiative_capture_eV": 0.3, "emission_peak_if_radiative_eV": 0.62, "emission_width_at_300_K_eV": 0.33}}, "ground_state": {"method": "r²SCAN", "program": "our DFT code", "energy_above_hull_meV_per_atom": 46, "magnetic_order": "none"}, "notes_on_the_results": {"notes": ["Aligned by the mean electrostatic potential, HSE06's valence-band top lies 0.24 eV below r²SCAN's, and its conduction-band bottom 0.08 eV above r²SCAN's, whose gap is 1.17 eV with the supercell's settings. Unless it is said below, a deep level stays put while those edges move, so its depth changes by that edge's shift.", "At a charge of −1, it has 2 As at 1.98 Å and 2 Mg at 2.24 Å, where As had 2 As at 2.46 Å and 2 Mg at 2.67 Å, and lies 0.3 Å off the site. At a charge of 0, with one unpaired electron and 56% of the atoms' spin on one C and one As, it has 2 As at 1.92 to 1.97 Å and 2 Mg at 2.26 to 2.37 Å, where As had 2 As at 2.46 Å and 2 Mg at 2.67 Å, and lies 0.4 Å off the site. At a charge of +1, it has 2 As at 1.84 to 1.97 Å and 2 Mg at 2.28 to 2.47 Å, where As had 2 As at 2.46 Å and 2 Mg at 2.67 Å, and lies 0.4 Å off the site, and one As atom has moved 0.8 Å towards the defect's site.", "These energies put the crystal 46 meV per atom above its competing phases of other formulas, so it is taken as level with them, which narrows the chemical potentials' range or fixes them.", "At a charge of 0 the defect can capture an electron from the conduction-band bottom, which frees 0.94 eV. The atoms then move, by 2.2 amu^½ Å in mass-weighted distance, and give 0.32 eV to phonons, so the emission peaks at 0.62 eV. Of that relaxation, 0.05 eV is the correction for the cell's size, mostly for the ions' polarisation beyond it. The motion and its forces are only those within the cell. By the forces that set off that motion, the phonons' mean energy is 42 meV, and so the Huang–Rhys factor is 7.6. That makes the band 0.27 eV wide at half its height in the cold, and 0.33 eV at 300 K. The two states' parabolas cross 0.30 eV up, which is the classical barrier to capture without light. Any error in HSE06's gap passes into these energies. Stiff modes rule the phonons' mean energy, so the Huang–Rhys factor is a lower bound. In our tests in GaN, this method's emission peaks were 0.15 to 0.9 eV too low.", "The remaining notes are on the crystal's structure and ground state.", "Only estimates put some other structures of this formula higher, so one may still be lower. They rest on stored DFT results in our DFT code's r²SCAN+rVV10, shifted by a fit to the scale of our DFT code's r²SCAN. Only the shift depends on structures that a learned potential relaxed."]}, "run_times": {"this_property": ["Our DFT code, r²SCAN single point (6 atoms, 81 k-points): 4 s on 4 vCPUs (AMD EPYC 9R45).", "Our DFT code, HSE06 single point with band energies (6 atoms, 6×6×6 k-mesh, bands at 2 k-points): 69 s on 16 vCPUs (Intel Xeon).", "Our DFT code, r²SCAN single point with band energies (6 atoms, 192 k-points, bands at 4 k-points): 9 s on 4 vCPUs (Intel Xeon 6975P-C).", "Our DFT code, r²SCAN DFPT Γ-point phonons, permittivity and Born charges with their ground state (6 atoms, 160 k-points, 640-point k-mesh for the density and further k-points of its own for the field's response): 35 s on 16 vCPUs (AMD EPYC).", "pydefect, finite-size charge corrections, 10 runs: 1 to 3 s each on 4 vCPUs (AMD EPYC), summing to 21 s.", "Its runs, timed or not, include those on the perfect crystal, and any on an element, but not those behind its hull of competing phases."]}}